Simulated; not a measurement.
{"formula": "VAl8", "space_group": "I4/mmm", "property": "orbital make-up of the electronic states", "method": {"name": "r²SCAN, with Löwdin's projections of the states", "program": "our DFT code", "known_error": "In our tests on 61 crystals, our DFT code and VASP agreed within 0.05 eV on a centre and 1 point on a share nine times in ten, but another choice of orbitals often changes a share by 10 to 60% of itself, and typically moves a centre by 0.1 eV, or by 0.3 for an early metal's d and 0.7 for a metal's p."}, "notes": ["Our DFT code projects the states on free atoms' orbitals, made orthogonal by Löwdin's method, and our own script averages over energy, so counts and shares are approximate.", "A shell's centre is the mean energy of the middle 80% of its filled states, over all its element's atoms, and its marks are the means around their 10% and 90% points. Its count includes its share of the bonds, so a formally empty shell has one too.", "Energies are from the Fermi level, and states are counted down to −17 eV. A shell may have gaps between its marks, so its centre is a mean and needn't be a level. Weight in a distant band can pull a mark far out, and the centre too.", "Densities of states are of both spins, and are converged to about 5%, except beside narrow peaks and in dips. Those at the Fermi level are averaged over about 0.1 eV, so beside a steep edge they take in its tail.", "The rest of the states lies in shells that aren't named, such as most elements' outer s, or in no orbital, as between the atoms. Most metals' empty p shells aren't projected on, so their neighbours' counts and shares take in part of that weight.", "The remaining notes are on the crystal's structure and ground state.", "r²SCAN can give a metal moments that are too large, or that the real one lacks, and can choose the wrong order."], "caution": "The crystal's structure or ground state is in some doubt; see the notes after the results.", "structure": {"cell": {"a": 8.575, "c": 3.837}, "sites": [["V", "2a", 0, 0, 0], ["Al", "8h", 0.3381, 0.3381, 0], ["Al", "8i", 0.3275, 0, 0]], "relaxed_in": "r²SCAN", "starting_structure": "a calculated one from the Open Quantum Materials Database"}, "values": {"filled_shells": {"V 3d": {"electrons_per_atom": 4.1, "centre_eV": -1.66, "lower_mark_eV": -4.2, "upper_mark_eV": -0.3}, "Al 3p": {"electrons_per_atom": 2.1, "centre_eV": -4.3, "lower_mark_eV": -8.8, "upper_mark_eV": -0.9}}, "states_at_the_fermi_level_per_eV_per_atom": 0.49, "mean_states_per_eV_per_atom_in_ranges_from_the_fermi_level": {"−1.5 to 0 eV": 0.47, "−0.3 to 0 eV": 0.48, "0 to 0.3 eV": 0.48, "0 to 1.5 eV": 0.49}, "shares_at_the_fermi_level_percent": {"Al 3p": 46, "V 3d": 29, "the rest": 25}, "states_at_the_fermi_level_per_eV_per_atom_of_its_element": {"V 3d": 1.27, "Al 3p": 0.25}}, "ground_state": {"method": "r²SCAN", "program": "our DFT code", "energy_above_hull_meV_per_atom": 91, "magnetic_order": "antiferromagnetic"}, "notes_on_the_results": {"notes": ["Within 1.5 eV of the Fermi level the density of states, per eV and atom and averaged over about 0.1 eV, is highest (0.59) at +1.45 eV. Within 1.5 eV of the Fermi level it is lowest (0.41) at −0.65 eV.", "The remaining notes are on the crystal's structure and ground state.", "In its magnetic order, a distortion strains the crystal by up to 1.5% and shifts atoms by up to 0.03 Å, which is averaged out in the structure that is given."]}, "run_times": {"this_property": ["Our DFT code, r²SCAN single point with density of states (18 atoms, 180 k-points, 1,210-point k-mesh for the density of states, spin-polarised): 43 s on 16 vCPUs (AMD EPYC)."]}}